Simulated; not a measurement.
{"formula": "Rh2SnSb", "space_group": "Pmn2_1", "property": "Mössbauer parameters", "of": {"nucleus": "121Sb"}, "method": {"name": "r²SCAN", "program": "dft", "known_error": "In our tests its isomer shifts missed 16 measured ones by 0.5 mm/s on average, and its quadrupole couplings missed 83 measured ones of various elements, three of them Sb's, by 10% in the median."}, "notes": ["The parameters are for atoms at rest. Velocities are for the γ ray of 37.13 keV. The coupling is eQVzz, for the ground level's tabulated quadrupole moment Q of −543 mb (Stone, IAEA, INDC(NDS)-0833, 2021).", "The isomer shift is against InSb, from the density at the nucleus by a straight line that is fitted to the measured shifts of 16 sites. In our tests that line put InSb itself at +0.47 mm/s, and not at zero. How well it ranks similar crystals hasn't been tested.", "Spin–orbit coupling is left out, which can move the gradients at and beside Sn and Sb. In our tests it moved some heavy elements' by next to nothing, and Bi's in Bi₂Se₃ by over half.", "Where the asymmetry is near 1, the signs and Vzz's axis say little."], "structure": {"cell": {"a": 3.87, "b": 5.843, "c": 6.557}, "sites": [["Rh", "2a", 0, 0.2393, 0], ["Rh", "2a", 0, 0.7489, 0.0924], ["Sn", "2a", 0, 0.5482, 0.7079], ["Sb", "2a", 0, 0.0556, 0.38]], "relaxed_in": "r²SCAN", "starting_structure": "a calculated one from the Open Quantum Materials Database"}, "values": {"sites": {"Sb": {"isomer_shift_mm_per_s": 1.34, "quadrupole_coupling_mm_per_s": 4.3, "Vzz_1e21_V_per_m2": -9.8, "asymmetry": 0.85, "Vzz_axis": "towards a neighbouring Rh"}}}, "ground_state": {"method": "r²SCAN", "program": "dft", "energy_above_hull_meV_per_atom": 0, "magnetic_order": "none"}, "notes_on_the_results": {"notes": ["By Löwdin's projections, Sb's valence shell holds 1.55 s and 3.20 p electrons, of which the p orbital along the axis of Vzz holds 1.11 electrons, and the two across it 1.04 each on average. These counts move charge from anions to cations, so they compare only between sites with like neighbours, and to about 0.03 electron. In our tests an imbalance of under 0.2 electron followed the gradient poorly. In a few test crystals an s electron was worth about −19 mm/s of shift, and a p electron +1."]}, "run_times": {"this_property": ["r²SCAN single point with electric field gradients, 2 runs (8 atoms): 18 s (1,232 k-points) and 32 s (2,700 k-points) on 16 vCPUs (AMD EPYC).", "r²SCAN single point (8 atoms, 600 k-points): 30 s on 4 vCPUs (AMD EPYC).", "Together these used 15 vCPU-minutes."]}}